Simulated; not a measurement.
{"step": "Al(CH3)3F* → Al(CH3)2F* + CH3*", "face": "Al₃Ti(110)", "about": "Part of a network of reactions for the thermal atomic layer deposition of Al3Ti on itself. The slab was cut from the crystal at rev-vdW-DF2's lattice (a = 3.833, c = 8.610 Å), and is 8.1 Å thick, with its lowest 57% of atoms held and Al outermost. In rev-vdW-DF2 it had the lowest surface energy of 23 endings of 9 low-index faces that aren't polar, each in its smallest cell, at chemical potentials midway between those of the film's equilibria with its two neighbouring solids. In rev-vdW-DF2's tests of this slab with Cl, CO and an adatom, a finer k-mesh than the energies' moved an energy of adsorption by up to 0.03 eV (1.9%), a wider cell (where the site was the same) by 0.007 eV (0.5%), and more held layers by 0.07 eV (4.5%), where the percentages are of those energies' mean size.", "method": "Plane-wave PAW DFT in our DFT code. rev-vdW-DF2 made the structures and vibrations, from starts that learned potentials proposed, and r²SCAN+rVV10, optB88-vdW and RPBE are single points on those structures. optB88-vdW is close kin to rev-vdW-DF2, so their agreement shows little, and RPBE has no dispersion, so it binds large fragments too weakly. A star marks what is adsorbed. Each fragment is alone in its cell on a clean face, where a film that grows is crowded and rough. Energies are electronic, with no zero-point energy unless they say so. The slab is Al66Ti18, with its lowest 48 atoms held, in a cell of 1.40 nm² by 27.5 Å, with a dipole correction. Its k-mesh is 2×2 shifted for structures and 3×3 shifted for energies, which are extrapolated from a Gaussian smearing of 0.2 eV. Each energy had a search for lower electronic states. rev-vdW-DF2's also tested for a magnet, and the other methods have spin only where it found one. Wavenumbers are with the slab held still, so by the reduced mass the stretch of a bond to one of its atoms is too low, by up to about half where that atom is much the lighter. Reactants and products are each at their lowest found, and apart, from runs that aren't among those timed here. Atoms count as bonded within 1.22 times the sum of their covalent radii plus 0.1 Å, and hollows of different stacking aren't told apart.", "search": "The learned potential PET-MAD began 18 scans and 40 guesses with the bonds half made, and refined the lowest, which it also tried at 24 other places. Another learned potential climbed from 32 copies of the lowest tops. DFT tried 4 of the lowest paths, and a lower one may exist. Moves between sites and conformers are taken to be faster than the step. One calculator jumped between all these structures, which is the likely cause of any warning on its trajectory's energy.", "known_errors": ["Against 15 barriers of small molecules on Ru, Rh, Ir and NiAl, derived from measurements (three are those of functionals that match molecular beams, one of them RPBE), the mean absolute error was 0.41 eV (46% of the mean size) in rev-vdW-DF2, 0.50 (55%) in r²SCAN+rVV10, 0.35 (39%) in optB88-vdW and 0.16 (18%) in RPBE. On average rev-vdW-DF2 put the 7 from the gas 0.56 eV (77%) too low, the 5 splittings on the surface 0.29 eV (31%) too low and the 3 recombinations 0.28 eV (22%) too high. In rev-vdW-DF2, 29 differences between them of over 0.2 eV (0.87 on average) were 58% off, and 86% had the right sign. So rev-vdW-DF2 missed our pass mark (0.2 eV and 25%, with differences under 50% off and 85% right in sign). RPBE met it. Trends between faces are barely tested. No measured case had a halogen, a precursor or a large ligand, or was on Mo or a silicide.", "In all 26 whole reactions that were checked against tabulated enthalpies (of metal halides, carbonyls and RuO₄), all four methods put the way from the gaseous precursor to the film too far uphill, by a mean 1.6 to 1.9 eV a molecule (47% to 57% of the mean size). Their spread doesn't show this error, and how it's shared among the steps is unknown.", "A random 162 steps were searched again on PET-MAD alone, about three times as hard and from another seed. In rev-vdW-DF2 its top was over 0.1 eV lower (about 14% of a typical barrier) in 24, and that much higher in 11. Only 10 of the lower ones were converged saddles that lead to the products, and those were at most 0.5 eV lower.", "As a test of the program alone, VASP made r²SCAN+rVV10 single points on the same structures for 1099 steps of smaller fragments without spin. Its barriers differed from our DFT code's by a mean 0.004 eV (0.6% of their mean size), and by at most 0.03."], "outcome": "The top is a saddle that was converged on DFT's forces, with a negative curvature along its mode. DFT relaxations from its two sides gave the structures before and after it. Those could stop at 0.05 eV/Å, so either may be a shelf and no true minimum.", "top_above_the_reactants_eV": {"rev-vdW-DF2": 0.23, "r²SCAN+rVV10": 0.26, "optB88-vdW": 0.25, "RPBE": 0.31, "range": "0.08 eV, 30% of their mean size (0.03 eV without RPBE)"}, "reaction_energy_eV": {"rev-vdW-DF2": -0.4, "r²SCAN+rVV10": -0.46, "optB88-vdW": -0.29, "RPBE": -0.2, "range": "0.26 eV, 77% of their mean size (0.17 eV without RPBE)", "signs": "agree"}, "rates": {"about": "By transition-state theory, at kT/h over the highest in free energy of the top and the two sides, with no tunnelling, diffusion or count of equivalent paths. Where two fragments meet, a constant is per site, and is to be multiplied by both coverages. The adsorbate's atoms vibrate harmonically on a rigid slab, with imaginary modes and those under 50 cm⁻¹ raised to that, which understates the entropy of what is loosely bound.", "°C": [200, 300, 400], "forward": {"rev-vdW-DF2_zero_point_change_to_the_top_eV": 0.01, "rev-vdW-DF2_prefactor_over_the_top_at_300_°C_per_s": "2.7e+12", "log10_rate_constant_per_s": {"rev-vdW-DF2": [9.9, 10.3, 10.7], "r²SCAN+rVV10": [9.6, 10.1, 10.5], "optB88-vdW": [9.7, 10.2, 10.5], "RPBE": [9.0, 9.6, 10.1], "range": [0.9, 0.7, 0.6], "range_without_RPBE": [0.3, 0.2, 0.2]}}, "backward": {"rev-vdW-DF2_zero_point_change_to_the_top_eV": 0.02, "rev-vdW-DF2_prefactor_over_the_top_at_300_°C_per_s": "1.9e+12", "log10_rate_constant_per_s": {"rev-vdW-DF2": [5.3, 6.5, 7.4], "r²SCAN+rVV10": [4.5, 5.8, 6.8], "optB88-vdW": [6.4, 7.4, 8.1], "RPBE": [6.6, 7.5, 8.2], "range": [2.1, 1.7, 1.4], "range_without_RPBE": [1.9, 1.6, 1.3]}}}, "in_rev-vdW-DF2": {"apart": {"Al(CH3)3F*": "F to 1 Al", "Al(CH3)2F*": "Al to 4 Al and 1 Ti; C to 1 Al; F to 1 Al", "CH3*": "C to 1 Al"}, "along_the_path": {"before": {"eV_against_the_top_on_the_structures_mesh": -0.22, "parting_Al1–C2_Å": 2.32, "bonded": "C to 1 Al; F to 1 Al"}, "top": {"eV_against_the_top_on_the_structures_mesh": 0.0, "parting_Al1–C2_Å": 2.96, "bonded": "C to 1 Al; F to 1 Al"}, "after": {"eV_against_the_top_on_the_structures_mesh": -0.2, "parting_Al1–C2_Å": 3.29, "bonded": "Al to 2 Al; C to 1 Al; F to 1 Al"}}, "at_the_top": {"bonds_to_the_slab_Å": {"C2–Al(s)": [2.03], "F14–Al(s)": [1.95]}, "own_bonds_Å": {"Al1–C6": 1.94, "Al1–C10": 1.94, "Al1–F14": 1.76}, "bader_charge_e": -0.88, "bader_charges_e": {"Al1": 2.31, "C2": -0.7, "C6": -0.75, "C10": -0.74, "F14": -0.98}, "work_function_eV": {"clean": 4.3, "with_it": 3.81}, "largest_move_of_a_slab_atom_Å": 0.28, "wavenumbers_cm-1": "52i 7 41 63 70 97 127 139 148 156 166 191 199 246 428 489 521 594 595 615 644 692 721 725 1136 1190 1192 1386 1394 1398 1400 1405 1419 2869 2928 2931 2939 2995 2998 3005 3021 3024", "structure_Å": "Al1 0.00 0.00 3.25; C2 0.03 2.81 2.30; H3 1.01 2.69 2.78; H4 -0.73 2.18 2.83; H5 -0.30 3.84 2.53; C6 -1.81 0.09 3.96; H7 -2.53 0.33 3.16; H8 -2.09 -0.88 4.38; H9 -1.91 0.85 4.75; C10 1.80 0.31 3.89; H11 1.86 1.11 4.64; H12 2.20 -0.61 4.36; H13 2.48 0.57 3.06; F14 0.07 -1.27 2.03; Al(s) 0.03 2.68 0.28; Al(s) 0.02 -1.57 0.10"}}, "run_times": ["a search for a fragment's poses with the learned potential PET-MAD (98 atoms): 781 s on 16 vCPUs (AMD EPYC).", "a search for a step's saddles with the learned potential PET-MAD (98 atoms): 1,880 s on 16 vCPUs (AMD EPYC).", "rev-vdW-DF2 search for a saddle and its ends in our DFT code, with the learned potential PET-MAD choosing the steps, 2 runs (98 atoms): 675 to 1,233 s each on 16 vCPUs (AMD EPYC, Intel Xeon).", "rev-vdW-DF2 relaxation of a slab in our DFT code (84 atoms): 22 s on 16 vCPUs (AMD EPYC).", "rev-vdW-DF2 single point on a slab in our DFT code, with a search for lower electronic states, 3 runs (84 to 98 atoms): 15 to 532 s each on 16 vCPUs (AMD EPYC, Intel Xeon).", "r²SCAN+rVV10 single point on a slab in our DFT code, with a search for lower electronic states, 2 runs (84 to 98 atoms): 85 to 303 s each on 16 vCPUs (AMD EPYC, Intel Xeon).", "optB88-vdW single point on a slab in our DFT code, with a search for lower electronic states, 2 runs (84 to 98 atoms): 29 to 87 s each on 16 vCPUs (AMD EPYC, Intel Xeon).", "RPBE single point on a slab in our DFT code, with a search for lower electronic states, 2 runs (84 to 98 atoms): 21 to 31 s each on 16 vCPUs (AMD EPYC).", "searches for saddles and their ends with a learned potential, and not DFT (98 atoms): 38 s on one shared H100.", "rev-vdW-DF2 force constants of an adsorbate by finite differences in our DFT code, 3 runs (98 atoms): 343 to 563 s each on 16 vCPUs (AMD EPYC)."]}